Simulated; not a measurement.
{"formula": "TaFe2", "space_group": "P6_3/mmc", "property": "a calculation that gave no result", "of": "relaxed structure and ground state", "method": {"name": "vdW-DF2", "program": "VASP 6.6.1", "in_general": "The crystal is relaxed with density functional theory in VASP, a plane-wave PAW code, using vdW-DF2, a nonlocal van der Waals functional, with spin. DFT starts from a learned potential's guess (PET-MAD or PET-OMat) where that lies near the starting structure, and from the starting structure too where the guess goes far. A few collinear magnetic orders are tried wherever a moment survives, and the relaxation keeps the starting symmetry unless such an order lowers it. All this is at 0 K, for perfectly ordered crystals, without zero-point energy, spin–orbit coupling or a Hubbard U. VASP gives the energies, forces and stresses, and our own optimiser moves the atoms and the cell, with the stress corrected for the finite cutoff."}, "notes": ["Its times may leave out other runs that it had begun."], "structure": {"relaxed_in": null, "starting_structure": "a calculated one from the Materials Project", "before_relaxation": {"space_group": "P6_3/mmc", "cell": {"a": 4.865, "c": 7.906}, "sites": [["Ta", "4f", "1/3", "2/3", 0.0577], ["Fe", "2a", 0, 0, 0], ["Fe", "6h", 0.8307, 0.6614, 0.25]]}}, "notes_on_the_results": {"notes": ["The electrons settled in another state when the bands were calculated."]}, "run_times": {"this_calculation": ["VASP, vdW-DF2 single point, 38 runs (12 atoms): from 3.0 min (196 k-points, light settings) to 93 min (196 k-points, spin-polarised, light settings) on 16 vCPUs, summing to 9.2 h.", "VASP, vdW-DF2 single point, 5 runs (24 atoms, spin-polarised): from 17 min to 2.3 h (both of those: 96 k-points, light settings) on 32 vCPUs, summing to 4.1 h.", "The learned potential PET-OMat, finite-difference Hessian to precondition DFT's relaxation, 9 runs: from 9 s (12 atoms) to 12 s (24 atoms) on 4 vCPUs (AMD EPYC), summing to 97 s.", "VASP, vdW-DF2 relaxation, 8 runs (12 atoms, spin-polarised): from 16 min (144 k-points, 4 steps) to 62 min (144 k-points, 14 steps) on 16 vCPUs (AMD EPYC), summing to 4.7 h.", "VASP, vdW-DF2 relaxation (24 atoms, 72 k-points, spin-polarised, 8 steps): 1.7 h on 32 vCPUs (AMD EPYC).", "VASP, vdW-DF2 single point, with its SCF unconverged, 2 runs (24 atoms, 96 k-points, spin-polarised, light settings): 2.5 to 2.7 h each on 32 vCPUs (AMD EPYC).", "VASP, check of an input that wasn't run, unfinished: 1 s on 32 vCPUs (Intel Xeon).", "VASP, vdW-DF2 single point with band energies, 3 runs (12 atoms, 384 k-points, bands at 88 k-points, spin-polarised): 21 to 33 min each on 16 vCPUs (AMD EPYC), summing to 84 min.", "Together these used 592 vCPU-hours."]}}